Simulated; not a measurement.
{"formula": "Sc8FeAg2", "space_group": "C2/m", "property": "Bader charges", "method": {"name": "r²SCAN, with Bader's analysis of the density", "program": "our DFT code", "known_error": "In our tests on over 100 crystals, our DFT code's and VASP's mean charges of an element differed by 0.01 e in the median, and by about 0.3 e at most, in perchlorates, where our DFT code's match a calculation with all the electrons."}, "notes": ["Sites are numbered by element in the order of the structure's list, and are given only where an element's atoms differ by 0.05 e or more.", "A Bader charge is not an oxidation state: in a salt it's usually smaller, and in an alloy it also counts how the atoms share the space.", "Our own script averages the atoms' charges, and gives any maximum of the density on a bond between two like atoms of a non-metal or metalloid to those atoms.", "Electrons between the atoms, as in an electride, count as an atom's unless the density has a maximum there.", "The remaining notes are on the crystal's structure and ground state.", "r²SCAN puts the magnetic metals Cr, Fe and Co too low in energy beside many of their compounds, so one that has been made can seem unstable, most of all where that element is among its competing phases.", "r²SCAN can give a metal moments that are too large, or that the real one lacks, and can choose the wrong order."], "caution": "The crystal's structure or ground state is in some doubt; see the notes after the results.", "structure": {"cell": {"a": 15.88, "b": 4.891, "c": 6.382, "beta": 109.68}, "sites": [["Sc", "4i", 0.094, 0, 0.4246], ["Sc", "4i", 0.1577, 0, 0.957], ["Sc", "4i", 0.3055, 0, 0.7141], ["Sc", "4i", 0.475, 0, 0.205], ["Fe", "2a", 0, 0, 0], ["Ag", "4i", 0.3179, 0, 0.301]], "relaxed_in": "r²SCAN", "starting_structure": "a calculated one from the Alexandria database"}, "values": {"mean_charges_e": {"Sc": 1.22, "Fe": -3.75, "Ag": -2.99}, "charges_of_unlike_sites_e": {"Sc1": 1.13, "Sc2": 1.29, "Sc3": 1.24, "Sc4": 1.2}, "mean_basin_volumes_Å3": {"Sc": 14.6, "Fe": 39.4, "Ag": 38.8}}, "ground_state": {"method": "r²SCAN", "program": "our DFT code", "energy_above_hull_meV_per_atom": 29, "magnetic_order": "antiferromagnetic", "kind_of_order_is_decided_in_this_method": false}, "notes_on_the_results": {"notes": ["The remaining notes are on the crystal's structure and ground state.", "The magnetic order is undecided, since the lowest states are too close to rank with confidence."]}, "run_times": {"this_property": ["Our DFT code, r²SCAN single point with Bader charges, 2 runs (22 atoms, 240 k-points, spin-polarised): 4.2 to 4.6 min each on 16 vCPUs (AMD EPYC)."]}}